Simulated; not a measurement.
{"film": "amorphous In–Ga–Zn oxide (In:Ga:Zn = 2:1:3)", "defect": "an oxygen vacancy", "method": "Plane-wave PAW DFT in VASP 6.6.1, with the potentials In_d, Ga_d_GW, Zn, O and H, at 450 eV, in a periodic amorphous cell of about 72 metal atoms, made self-consistent at the one k-point (¼, ¼, ¼). Each run begins with a rough one in PBEsol, which in a charged cell gives a BRMIX warning, as it starts from neutral atoms. Every run is a single point at a structure that r²SCAN relaxed in our DFT code, in a cell that a learned potential had quenched. A defect's structure is a minimum from a search about one site. It needn't be the lowest there, nor its charge the stable one. The cell has one defect for about 100 O, and a uniform background cancels any charge. Its O are matched to the perfect film's by the least movement, which also names any vacant site, and a distance from the defect is from the nearest of that site and its H. r²SCAN and LAK are meta-GGAs, and HSE06 is a screened hybrid. A hyperfine coupling, as ESR or ENDOR sees it, is between the cell's one unpaired electron and a nucleus, with the atoms at rest, scalar relativity and no spin–orbit coupling. It has an isotropic (Fermi contact) part and a dipolar one, and its principal values include both. The core's polarisation is included for O, and left out for the metals. The nuclear g-factors are 5.586 for ¹H, −0.758 for ¹⁷O, 1.231 for ¹¹⁵In, 1.344 for ⁶⁹Ga and 0.350 for ⁶⁷Zn, from PySCF's table. An atom's spin is that within its own sphere, so the atoms' spins add up to less than one, and H's small sphere holds only about 37% of a neutral H atom's. The spread is the share of the atoms over which the spin lies, by the participation ratio of their spins' sizes. The pattern's standard deviation is that in field of all the ESR lines together, resolved splittings included, from the couplings of all the cell's In, Ga and H, taken as those isotopes, over all directions, at a g of 2 and in a much greater field. It isn't one line's width, and where one nucleus gives most of it, ESR may see separate lines. In, Ga and Zn count as bonded to O within 2.65, 2.35 and 2.5 Å, and to H within 2.45, 2.2 and 2.25, and H to O within 1.3.", "film's_making": "The film is modelled by 7 cubic, periodic and stoichiometric cells of 162 atoms, with no surface and no hydrogen of their own. A learned potential cooled each from a melt, at 10 K/ps from 1,900 to 700 K, at no pressure. 3 more of this film's cells were dropped for beginning to crystallise. r²SCAN relaxed the cells to zero pressure, though a cube keeps a shear stress of about 1 GPa, and aged them: it put a vacancy (neutral, and +2) or a proton at each O, or a hydride beside each metal atom, relaxed, undid that and relaxed again, and kept any form that was over 0.04 eV lower with no O–O or metal–metal bond. A wider search can still find lower ones. A sputtered or ALD film isn't made so, and its structure may differ.", "known_errors": "Such a form is almost never the stable one, and many sites have none. Of about 2,100, 99% lay over the mean of the two neighbouring charges in HSE06, and a neutral H atom by 1.7 to 3.2 eV. In eight small radicals in r²SCAN, each element's largest principal values were on average within 3% of those of PySCF with all electrons. In another, whose spin lies in a p orbital of O, r²SCAN's isotropic part there was 50% too large, and HSE06's 4%. At a Zn with spin in its d shell, the core's term that is left out can exceed the isotropic coupling. In six defects' cells in r²SCAN, four k-points moved the largest isotropic coupling by at most 3%, though in three the gap closed, so a larger cell, which wasn't tried, might not hold the electron so. LAK's and HSE06's values are at r²SCAN's structure, and would differ at their own. No second code has repeated a film.", "lab_check": "Against the largest principal values at ten nuclei, of interstitial Zn in ZnSe, H in CaF₂, muonium in MgO and the radicals ZnH, GaO and InO, HSE06's median miss was 5%, with eight within 30%, which passes our bars of 15% and three quarters. r²SCAN's was 5%, and LAK's 6%. But the only Ga and In among them, in GaO and InO, were 46 and 68% too small in HSE06, 30 and 44% in r²SCAN, and 10 and 12% in LAK. We found no measured coupling of a vacancy, or in a film.", "series": "Hyperfine couplings: oxygen vacancies in amorphous In–Ga–Zn oxide (In:Ga:Zn = 2:1:3)", "cell": {"name": "cell 7, site 72", "atoms_with_no_defect": "In24 Ga12 Zn36 O90", "side_Å": 12.76, "film's_density_g/cm³": 6.06}, "charge": "+1", "metals_about_the_vacant_site_in_the_perfect_film": "InGaZn", "electrons": "one more than O²⁻, OH⁻, H⁻ and H₂ need", "spin's_spread": {"r²SCAN": 0.05, "LAK": 0.05, "HSE06": 0.043}, "atom_with_the_most_spin_in_its_sphere": {"r²SCAN": "Ga 31", "LAK": "Ga 31", "HSE06": "Ga 31"}, "nuclei,_which_are_any_H_and_the_atoms_with_the_most_spin_or_contact_density": [{"nucleus": "⁶⁹Ga of atom 31", "neighbours": "O at 1.82, 1.83 and 1.91 Å; nearest metal Ga at 2.81 Å", "from_the_defect_Å": 2.03, "in_the_perfect_film": "O at 1.82, 1.84, 1.84 and 1.90 Å; nearest metal Ga at 2.85 Å", "moved_from_there_Å": 0.26, "spin_in_s,_p_and_d": {"r²SCAN": "0.082 0.099 0.004", "LAK": "0.085 0.098 0.003", "HSE06": "0.082 0.099 0.006"}, "isotropic_coupling_MHz": {"r²SCAN": 1564, "LAK": 1649, "HSE06": 1544}, "principal_values_MHz": {"r²SCAN": [1500, 1503, 1689], "LAK": [1580, 1583, 1784], "HSE06": [1479, 1481, 1672]}}, {"nucleus": "¹⁷O of atom 152", "neighbours_(and_how_many_O_each_metal_has)": "Ga at 1.83 Å (3 O), Zn at 2.00 Å (5 O), Ga at 2.10 Å (5 O), Zn at 2.15 Å (5 O)", "from_the_defect_Å": 3.43, "in_the_perfect_film": "Ga at 1.84 Å (4 O), Zn at 2.00 Å (5 O), Zn at 2.05 Å (4 O), Ga at 2.14 Å (5 O)", "moved_from_there_Å": 0.2, "spin_in_s,_p_and_d": {"r²SCAN": "0.002 0.049 0.000", "LAK": "0.002 0.052 0.000", "HSE06": "0.002 0.049 0.000"}, "isotropic_coupling_MHz": {"r²SCAN": -19.0, "HSE06": -18.2}, "principal_values_MHz": {"r²SCAN": [-9.0, -9.1, -39.0], "LAK": [-11.4, -11.5, -41.2], "HSE06": [-7.9, -8.3, -38.5]}}, {"nucleus": "¹⁷O of atom 89", "neighbours_(and_how_many_O_each_metal_has)": "Ga at 1.91 Å (3 O), Zn at 1.95 Å (4 O), Ga at 1.96 Å (5 O), Zn at 2.04 Å (4 O)", "from_the_defect_Å": 2.73, "in_the_perfect_film": "Ga at 1.90 Å (4 O), Ga at 1.91 Å (5 O), Zn at 1.93 Å (4 O), Zn at 2.03 Å (4 O)", "moved_from_there_Å": 0.14, "spin_in_s,_p_and_d": {"r²SCAN": "0.005 0.042 0.000", "LAK": "0.005 0.046 0.000", "HSE06": "0.005 0.039 0.000"}, "isotropic_coupling_MHz": {"r²SCAN": -42.4, "LAK": -45.8, "HSE06": -43.9}, "principal_values_MHz": {"r²SCAN": [-33.8, -33.9, -59.6], "LAK": [-36.9, -37.0, -63.5], "HSE06": [-35.5, -35.7, -60.6]}}, {"nucleus": "⁶⁷Zn of atom 45", "neighbours": "O at 1.89, 1.89 and 1.94 Å; nearest metal Zn at 2.94 Å", "from_the_defect_Å": 2.18, "in_the_perfect_film": "O at 1.92, 1.93, 2.00 and 2.00 Å; nearest metal Zn at 2.88 Å", "moved_from_there_Å": 0.2, "spin_in_s,_p_and_d": {"r²SCAN": "0.004 0.010 0.009", "LAK": "0.002 0.010 0.011", "HSE06": "0.004 0.011 0.008"}, "isotropic_coupling_MHz": {"r²SCAN": 15.6, "LAK": 7.9, "HSE06": 16.7}, "principal_values_MHz": {"r²SCAN": [11.8, 13.3, 21.6], "LAK": [3.7, 5.3, 14.7], "HSE06": [13.1, 14.3, 22.9]}}, {"nucleus": "¹¹⁵In of atom 5", "neighbours": "O at 2.05, 2.14, 2.20, 2.21 and 2.32 Å; nearest metal Zn at 3.02 Å", "from_the_defect_Å": 2.32, "in_the_perfect_film": "O at 2.09, 2.17, 2.18, 2.25, 2.25 and 2.34 Å; nearest metal Zn at 2.89 Å", "moved_from_there_Å": 0.15, "spin_in_s,_p_and_d": {"r²SCAN": "0.006 0.004 0.003", "LAK": "0.005 0.003 0.003", "HSE06": "0.007 0.005 0.003"}, "isotropic_coupling_MHz": {"r²SCAN": 185, "LAK": 132, "HSE06": 205}, "principal_values_MHz": {"r²SCAN": [178, 178, 199], "LAK": [125, 125, 147], "HSE06": [196, 196, 222]}}, {"nucleus": "¹¹⁵In of atom 10", "neighbours": "O at 2.12, 2.12, 2.25, 2.27, 2.30 and 2.31 Å; nearest metal Zn at 3.10 Å", "from_the_defect_Å": 5.13, "in_the_perfect_film": "O at 2.12, 2.12, 2.24, 2.31, 2.31 and 2.32 Å; nearest metal Zn at 3.12 Å", "moved_from_there_Å": 0.07, "spin_in_s,_p_and_d": {"r²SCAN": "0.004 0.001 0.001", "LAK": "0.004 0.001 0.001", "HSE06": "0.004 0.001 0.001"}, "isotropic_coupling_MHz": {"r²SCAN": 125, "LAK": 104, "HSE06": 118}, "principal_values_MHz": {"r²SCAN": [122, 123, 129], "LAK": [101, 101, 108], "HSE06": [116, 116, 123]}}], "ESR_pattern's_standard_deviation_mT": {"whole": {"r²SCAN": 67.0, "LAK": 68.4, "HSE06": 66.7}, "without_the_nucleus_that_adds_most": {"r²SCAN": 24.1, "LAK": 18.1, "HSE06": 25.1}}, "run_times": ["r²SCAN single point with spin, and hyperfine couplings, in VASP (161 atoms): 1,633 s on 16 vCPUs (Intel Xeon).", "LAK single point with spin, and hyperfine couplings, in VASP (161 atoms): 2,238 s on 16 vCPUs (AMD EPYC).", "HSE06 single point with spin, and hyperfine couplings, in VASP (161 atoms): 3,236 s on 32 vCPUs (Intel Xeon)."]}